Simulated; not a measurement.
{"formula": "FeVO4", "space_group": "Cmcm", "property": "surface energy and band edges", "of": {"face": "(0 1 1)", "termination": "3 O, with O at 0.11 Å beneath it as cut"}, "method": {"name": "r²SCAN+U (U = 2.5 eV on Fe and 1 eV on V) on a slab, with HSE06 for the band edges that are marked so", "program": "dft", "known_error": "Magnets with a gap are untested, and on ten faces of other crystals ionisation energies were on average 0.8 eV too low in r²SCAN and 0.4 eV off in HSE06, and up to 1.7 and 1.1 too low. No slab in those tests had a U."}, "notes": ["The slab was started in the crystal's magnetic order, and no other was tried at the face.", "The band edges are the crystal's own, and leave out the face's states in the gap.", "The moments are sizes, for each element's outermost atoms, however deep those lie. Each is within a sphere whose radius is about 0.4 of its atom's shortest bond, so a change in that bond at the face changes the value by that alone.", "The cut breaks 10.4 Fe–O (1.98 to 2.05 Å) bonds per nm², for the two new faces together.", "With a U, the d or f electrons at a face may have several states, and no other was sought.", "The slab is bare and stoichiometric. A learned potential (PET-OMat) chose its cut and starting positions, from which r²SCAN+U relaxed it, with its middle held. A reconstruction may have been missed.", "The remaining notes are on the crystal's structure and ground state.", "In our tests on oxides, the gap in r²SCAN with a U missed measured ones by 0.5 eV on average, and was about as often too wide as too narrow.", "r²SCAN+U can choose the wrong magnetic order, or give one to a crystal that really has none."], "structure": {"cell": {"a": 5.606, "b": 8.255, "c": 6.191}, "sites": [["Fe", "4a", 0, 0, 0], ["V", "4c", 0, 0.3573, 0.25], ["O", "8f", 0, 0.2382, 0.0341], ["O", "8g", 0.2363, 0.977, 0.25]], "relaxed_in": "r²SCAN+U (U = 2.5 eV on Fe and 1 eV on V)", "starting_structure": "a measured one from the Crystallography Open Database", "slab": {"atoms": 120, "thickness_A": 24.8, "surface_cell": {"a": 5.61, "b": 10.32, "gamma": 90.0}}}, "values": {"surface_energy_J_per_m2": 0.59, "ionisation_energy_eV": 8.32, "electron_affinity_eV": 5.9, "ionisation_energy_hse06_eV": 9.06, "electron_affinity_hse06_eV": 5.7, "gap_at_face_eV": 1.97, "filled_surface_states_above_valence_top_eV": 0.45, "tensile_surface_stress_averaged_over_directions_N_per_m": 0.2, "outer_atoms_move_out_from_slab_middle_A": {"O": {"least": -0.12, "greatest": 0.21}}, "moment_within_spheres_of_topmost_atoms_μB": {"Fe": 3.79}, "their_moment_within_spheres_in_the_crystal_μB": {"Fe": 3.99}}, "ground_state": {"method": "r²SCAN+U", "program": "dft", "energy_above_hull_meV_per_atom": 4, "magnetic_order": "antiferromagnetic"}, "run_times": {"this_property": ["The learned potential PET-OMat, first guess at the structure, which DFT may not use (24 atoms): 10 s on 4 vCPUs (AMD EPYC).", "The learned potential PET-OMat, screening and relaxations of candidate slabs, 4 runs: from 2.4 min (at most 96 atoms, 1 face) to 6.6 min (at most 200 atoms, 4 faces) on 16 vCPUs (Intel Xeon), summing to 18 min.", "r²SCAN+U relaxation in a fixed cell, 6 runs (spin-polarised, cell with vacuum): from 38 s (48 atoms, 9 k-points, 5 steps) to 6.0 min (144 atoms, 4 k-points, 6 steps) on 16 vCPUs (AMD EPYC), summing to 17 min.", "r²SCAN+U single point, 10 runs (spin-polarised): from 18 s (48 atoms, 24 k-points) to 3.9 min (144 atoms, 6 k-points, cell with vacuum) on 16 vCPUs (AMD EPYC), summing to 14 min.", "r²SCAN+U single point, 2 runs (24 atoms, spin-polarised): 35 s (40 k-points) and 35 s (48 k-points) on 4 vCPUs (AMD EPYC).", "r²SCAN+U single point with band energies, 3 runs (spin-polarised, cell with vacuum): from 2.6 min (72 atoms, 16 k-points, bands at 22 k-points) to 9.5 min (144 atoms, 6 k-points, bands at 14 k-points) on 16 vCPUs (AMD EPYC), summing to 17 min.", "r²SCAN+U single point with band energies (24 atoms, 36 k-points, bands at 1 k-point, spin-polarised): 19 s on 4 vCPUs (AMD EPYC).", "HSE06 single point with band energies (24 atoms, 36 k-points, bands at 4 k-points, spin-polarised): 58 s on 16 vCPUs (AMD EPYC).", "HSE06 single point (72 atoms, 6 k-points, spin-polarised, cell with vacuum): 57 min on 32 vCPUs (AMD EPYC).", "HSE06 single point (48 atoms, 6 k-points, spin-polarised, cell with vacuum): 36 min on 16 vCPUs (AMD EPYC).", "HSE06 single point, unfinished (96 atoms, 4 k-points, spin-polarised, cell with vacuum): 5.0 h on 32 vCPUs (AMD EPYC).", "Together these used 219 vCPU-hours.", "These runs were for 3 cuts of its faces together."]}}